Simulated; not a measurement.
{"fragment": "HI", "formula": "HI", "face": "Ni(111)", "about": "Part of a network of reactions for the thermal atomic layer deposition of Ni on itself. The slab was cut from the crystal at rev-vdW-DF2's lattice (a = 3.497 Å), and is 6.1 Å thick, with its lowest 50% of atoms held. It's a magnet in rev-vdW-DF2, with up to 0.7 μB on an atom, and the learned potentials that proposed its structures take no spin. In rev-vdW-DF2's tests of this slab with Cl, CO and an adatom, a finer k-mesh than the energies' moved an energy of adsorption by up to 0.01 eV (0.8%), a wider cell (where the site was the same) by 0.007 eV (0.4%), and more held layers by 0.01 eV (0.6%), where the percentages are of those energies' mean size. r²SCAN+rVV10 makes the clean slab a stronger magnet than rev-vdW-DF2 does (0.81 μB an atom against 0.65), and can stand apart on it: counted from CH₄ and H₂, it puts a C atom 0.48 eV higher, against at most 0.13 on the pure metals without spin.", "method": "Plane-wave PAW DFT. rev-vdW-DF2 made the structures and vibrations, from starts that learned potentials proposed, and r²SCAN+rVV10, optB88-vdW and RPBE are single points on those structures. optB88-vdW is close kin to rev-vdW-DF2, so their agreement shows little, and RPBE has no dispersion, so it binds large fragments too weakly. A star marks what is adsorbed. Each fragment is alone in its cell on a clean face, where a film that grows is crowded and rough. Energies are electronic, with no zero-point energy unless they say so. The slab is Ni64, with its lowest 32 atoms held, in a cell of 0.85 nm² by 22.5 Å, with a dipole correction. Its k-mesh is 2×2 shifted for structures and 3×3 shifted for energies, which are extrapolated from a Gaussian smearing of 0.2 eV. Each energy had a search for lower electronic states. rev-vdW-DF2's also tested for a magnet, and the other methods have spin only where it found one. Free molecules and solids were relaxed in rev-vdW-DF2 too, in cells and meshes of their own, and each method has one cutoff for them and the slab. Atoms count as bonded within 1.22 times the sum of their covalent radii plus 0.1 Å, and hollows of different stacking aren't told apart. Wavenumbers are with the slab held still, so by the reduced mass the stretch of a bond to one of its atoms is too low, by up to about half where that atom is much the lighter.", "search": "The learned potential PET-MAD relaxed 32 starts, which were made by docking it at random sites. Another learned potential relaxed 48 more starts. DFT relaxed 4 of the proposed structures.", "known_errors": ["Against 9 binding energies of H, O and small molecules on Ru, Rh and Ir, derived from measurements, the mean absolute error was 0.33 eV (29% of the mean size) in rev-vdW-DF2, 0.49 (43%) in r²SCAN+rVV10, 0.33 (29%) in optB88-vdW and 0.29 (25%) in RPBE. In rev-vdW-DF2, all of them were too strong. RPBE's error is mostly that of NH₃ and two alkanes, which it binds too weakly or not at all. In rev-vdW-DF2, 7 differences between them of over 0.2 eV (0.61 on average) were 25% off, and 100% had the right sign. So rev-vdW-DF2 missed our pass mark (0.2 eV and 25%, with differences under 50% off and 85% right in sign). Trends between faces are barely tested. No measured case had a halogen, a precursor or a large ligand, or was on Mo or a compound.", "A random 75 early fragments were searched again, about three times as hard and from another seed. In rev-vdW-DF2 that found a state over 0.1 eV lower (3% of a mean formation energy) in 6 of them, by at most 0.8 eV. The larger ones among them had had about 50 to 65 starts on PET-MAD, where later ones have 112."], "first_starts_that_became_something_else_on_PET-MAD": {"H* + I*": 32}, "adsorption_energy_eV": {"reaction": "HI(g) → HI*", "rev-vdW-DF2": -0.61, "r²SCAN+rVV10": -0.66, "optB88-vdW": -0.59, "RPBE": 0.05, "range": "0.71 eV, 149% of their mean size (0.07 eV without RPBE)", "signs": "differ, but only by RPBE's"}, "desorption": {"about": "Whole, by detailed balance with an ideal gas, assuming that every collision sticks with no barrier, on 15 sites a nm². It may react sooner. The adsorbate's atoms vibrate harmonically on a rigid slab, with imaginary modes and those under 50 cm⁻¹ raised to that, which understates the entropy of what is loosely bound.", "°C": [200, 300, 400], "rev-vdW-DF2_zero_point_change_on_adsorbing_eV": 0.02, "free_energy_of_adsorption_at_10_Pa_eV": {"rev-vdW-DF2": [0.45, 0.67, 0.88], "r²SCAN+rVV10": [0.4, 0.61, 0.83], "optB88-vdW": [0.47, 0.68, 0.9]}, "log10_rate_constant_per_s": {"rev-vdW-DF2": [8.7, 9.7, 10.3], "r²SCAN+rVV10": [8.1, 9.2, 10.0], "optB88-vdW": [8.9, 9.8, 10.5], "range": [0.8, 0.6, 0.5]}, "unbound_at_this_structure_or_too_weakly_bound_for_a_rate_in": ["RPBE"]}, "in_rev-vdW-DF2": {"bonded": "I to 2 Ni", "bonds_to_the_slab_Å": {"I1–Ni(s)": [2.6, 2.6]}, "own_bonds_Å": {"I1–H2": 1.69}, "bader_charge_e": 0.13, "bader_charges_e": {"I1": 0.2, "H2": -0.07}, "work_function_eV": {"clean": 5.33, "with_it": 4.53}, "d_band_centre_of_the_bonded_atoms_when_clean_eV": -1.46, "moment_of_the_cell_μB": {"clean": 41.45, "with_it": 41.01}, "largest_move_of_a_slab_atom_Å": 0.06, "wavenumbers_cm-1": "28 39 83 222 316 1820", "poses_and_their_eV_above_it_on_the_structures_mesh": [["I to 2 Ni", 0.0], ["I to 1 Ni", 0.03]], "structure_Å": "I1 0.00 0.00 2.33; H2 1.34 0.81 2.95; Ni(s) 0.80 -1.00 0.06; Ni(s) -0.46 1.18 0.06"}, "doubts": ["Some of these results are doubtful; see the notes after them."], "notes_on_the_results": {"doubts": ["In DFT 2 of its 4 starts didn't stay whole, and the lowest of those became H* + I*, so this minimum may be a high and short-lived one, whose energy is no guide to how strongly the face binds it."]}, "run_times": ["a search for a fragment's poses with the learned potential PET-MAD (66 atoms): 128 s on 16 vCPUs (AMD EPYC).", "relaxations with a learned potential, and not DFT (66 atoms): 5 s on one shared H100.", "rev-vdW-DF2 relaxation of a slab, 5 runs (64 to 66 atoms): 78 to 311 s each on 16 vCPUs (AMD EPYC, Intel Xeon).", "rev-vdW-DF2 single point on a slab, with a search for lower electronic states, 4 runs (64 to 66 atoms): 145 to 224 s each on 16 vCPUs (AMD EPYC, Intel Xeon).", "r²SCAN+rVV10 single point on a slab, with a search for lower electronic states, 2 runs (64 to 66 atoms): 550 to 771 s each on 16 vCPUs (Intel Xeon).", "optB88-vdW single point on a slab, with a search for lower electronic states, 2 runs (64 to 66 atoms): 158 to 292 s each on 16 vCPUs (AMD EPYC, Intel Xeon).", "RPBE single point on a slab, with a search for lower electronic states, 2 runs (64 to 66 atoms): 316 to 365 s each on 16 vCPUs (Intel Xeon).", "rev-vdW-DF2 force constants of an adsorbate by finite differences in the DFT code (66 atoms): 304 s on 16 vCPUs (AMD EPYC)."]}